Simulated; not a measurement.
{"property": "capture of carriers at a defect's level", "host": "α-quartz SiO₂", "formula": "SiO2", "space_group": "P3_221", "defect": "Ga on a site of Si next to N on a site of O", "symbol": "Ga_Si–N_O", "level": "(+2/+1)", "method": "Every value is calculated by DFT, and not measured, in our plane-wave PAW DFT code. Each is under its method's name: the screened hybrid HSE06; DD-r²SCAN, which is r²SCAN with a share of 1/ε∞ = 0.417 of unscreened exact exchange; the middle-range hybrid HISS; or plain r²SCAN, whose gap is too narrow. The cell has 144 sites, on r²SCAN's lattice, with one mean-value k-point and smooth cutoffs centred on 510 eV (HSE06 and HISS) and 540 eV (DD-r²SCAN and r²SCAN). Each charge's start came from a search of many sites, shapes and spins in r²SCAN and HSE06, on an earlier build. HSE06 relaxed those starts. To find two states that a downhill path joins, one charge's structure is then given the other charge and relaxed. Each method relaxed both states at those spins, and followed each along the line through the minima, with closed shells kept unpolarised. Lower electronic states were searched for at both minima's structures, and not at the other points. The points take a looser SCF tolerance than the default, which moved a test's energy by under 0.2 meV. Where the carrier leaves its orbital on the defect, the difference of the two curves is extended as a straight line. Levels have Kumagai and Oba's correction (Phys. Rev. B 89, 195205), and count from that method's own band edges. The ions beyond the cell are added, as a second vibration that a point charge displaces, to the relaxation energies, Huang–Rhys factors, light, barriers and cross-sections. Cross-sections follow Alkauskas, Yan and Van de Walle (Phys. Rev. B 90, 075202), on each method's anharmonic curves. All take HSE06's electron–phonon coupling with the bands within 26 meV of the edge, uncorrected for the cell's charge, and a point charge's Sommerfeld factor at HSE06's harmonic mean mass. That analysis is by our own code. There is no spin–orbit coupling, dispersion term, vibrational entropy or narrowing of the gap by vibrations.", "lab_check": {"result": "This kind missed most of the marks that were set before it was compared with measurements. Only its levels passed. The figures are HSE06's, mostly for Si, Ge and GaN, and no gate oxide or silicon nitride was checked.", "levels": "Passed in HSE06 and DD-r²SCAN, and missed in the other two. 55 of 57 were found, and missed by 0.13 eV on average (10% of the gap), and by up to 0.67. DD-r²SCAN's missed by 0.13, HISS's by 0.18 and r²SCAN's by 0.28. Differences within a host missed by 0.14 eV, which is 90% of their mean size, though those over 0.2 eV had the right sign in 93% of pairs. The only three in oxides (Ga₂O₃ and ZnO) were all about 0.4 eV too shallow (34 to 71% of their depth). HSE06's gaps of GaN and AlN are 8% too narrow, and the other hybrids' 5 to 16% too wide. Oxides' gaps may be further off.", "relaxation_energies": "Missed. 20 were too large by 0.17 eV on average (53% of the measured mean), as an offset and not a factor, and the other hybrids' were larger still. In GaN about 0.07 eV of that comes from how the measured ones are defined. Changes within a host were good to 28%, and those over 0.1 eV had the right sign in 96% of pairs. Ten phonon energies were 37% too low, largely as they leave out the ions beyond the cell.", "light": "Missed. All 16 energies were too low, by 0.45 eV on average (17%; DD-r²SCAN's missed by 12% and HISS's by 11%) and by up to 1.3 in ZnO, though changes over 0.2 eV within a host all had the right sign. Ten widths in GaN were within 11% on average, but their order was unreliable.", "cross_sections": "Missed badly. 30 of 44 got a value. The 16 that release under three times their relaxation energy were off by a median factor of 10, and by up to 10⁵. The other 14 were off by a median factor of about 6,000, and by up to 10¹⁰ or more, nearly all too low, as were all 7 at attractive centres.", "barriers": "Missed. The cross-sections' own had a value for only 11, which missed by 0.02 eV on average, or as much as their size. Of the 16 classical barriers on the curves, 8 were under 0.1 eV, and the rest were 0.12 to 2.3 eV. So a high barrier or a small cross-section here doesn't show that the real capture is slow."}, "known_error": "A random sample, of 69 levels of 25 defects, was repeated in HSE06 in a cell about twice as large, at one k-point. In gaps over 2 eV the levels moved by 0.3% of the gap on average, the relaxation energies by 1.5% of their mean and the barriers by 5% of theirs. In narrower gaps those were 1.3%, 7% and 27%, the last mostly in a few cases. Cross-sections typically moved under twofold, but at worst by over 10⁵ (in Ge). By the later, fuller set of those repeats, about one in nine distances between the minima, and one in seven Huang–Rhys factors, moved by 10% or more. Searching 26 crossings in all coordinates changed their barriers by about 20% of their mean, and lowered 5 by over 0.1 eV. In a small cell, VASP's HSE06 repeated 172 sums of the two relaxation energies to 0.3% of their mean in the wider gaps, and to 0.5% in the narrower. In one more it ended in another electronic state, and was 55% higher. A barrier that rests on an extended curve is rough. Searching 61 defects again, with three times the random moves, found a lower state at 7 of their 183 stable charges (4%).", "definitions": "Q is the mass-weighted distance along the straight line from the higher charge's minimum (x = 0) to the lower's (x = 1). A charge's relaxation energy is its energy at the other's structure above its own minimum. Its phonon energy is from the cell's curvature along Q about that minimum, and its Huang–Rhys factor counts the phonons in its relaxation. A barrier on the curves is the least classical energy at which the two states meet, with the carrier at its band's edge. Tunnelling or a crossing off the line can make a real activation energy far lower, and a repulsive centre's field adds to it. Marcus's is (released − λ)²/4λ, for the mean relaxation energy λ, where the two are within twofold. A capture is inverted if it releases more than the final charge's relaxation energy. Light's energies are vertical ones, between the level and that band's edge. They're given where they lie in the gap and both charges keep the carrier on the defect, and don't show that it glows. A width is at half height, for a Gaussian. It takes one vibration along the line for all those in the cell, and so is narrower than they would give wherever soft and stiff ones both take part. A cross-section is for direct capture by many phonons alone, into one final structure, and is the coefficient over √(3kT/m), with the density-of-states mass. It leaves out capture through excited or hydrogen-like states, other vibrations, Auger capture and light, so a real one can be far larger. The carrier is taken to be in its band, though many oxides trap holes by themselves. A host's atom between the sites, with an empty site beside it, has sometimes just swung aside by about 1 Å, with its bonds whole. A small v is a vacancy.", "notes_with_values_in_HSE06_unless_they_name_another_method": ["Some of these results are doubtful; see the notes after them."], "band_gap_eV": {"HSE06": 7.82, "DD-r²SCAN": 10.58, "HISS": 8.97, "r²SCAN": 6.61}, "level_above_valence_band_eV": {"HSE06": 0.26, "DD-r²SCAN": 1.9, "HISS": 0.83, "r²SCAN": -0.53}, "distance_between_the_minima_u½Å": {"HSE06": 4.85, "DD-r²SCAN": 5.6, "HISS": 5.32, "r²SCAN": 4.27}, "longest_move_of_an_atom_Å": {"HSE06": 0.34, "DD-r²SCAN": 0.39, "HISS": 0.37, "r²SCAN": 0.28}, "part_of_each_relaxation_energy_from_ions_beyond_the_cell_eV": 0.33, "states": [{"charge": 2, "net_spin_μB": 2, "structure_in_HSE06": "One Ga lies between the sites, with 3 O at 1.72 to 1.92 Å. One N lies 0.67 Å from a 2-fold site of O, with 1 O at 1.23 Å and 1 Si at 1.95 Å. A 4-fold site of Si is empty, 1.57 Å from the Ga and 1.45 Å from the N. Those two atoms are 2.51 Å apart.", "relaxation_is_a_rough_one_from_an_extended_curve_in": "HSE06, HISS and r²SCAN", "relaxation_energy_eV": {"HSE06": 1.72, "DD-r²SCAN": 2.18, "HISS": 2.1, "r²SCAN": 1.36}, "phonon_energy_meV": {"HSE06": 22, "DD-r²SCAN": 21, "HISS": 21, "r²SCAN": 22}, "Huang_Rhys_factor": {"HSE06": 67.0, "DD-r²SCAN": 91.0, "HISS": 86.0, "r²SCAN": 49.0}}, {"charge": 1, "net_spin_μB": 1, "structure_in_HSE06": "One Ga lies between the sites, with 3 O at 1.74 to 2.06 Å and 1 N at 1.95 Å. One N lies 0.47 Å from a 2-fold site of O, with 1 O at 1.32 Å, 1 Si at 1.82 Å and 1 Ga at 1.95 Å. A 4-fold site of Si is empty, 1.32 Å from the Ga and 1.35 Å from the N. Those two atoms are 1.95 Å apart.", "relaxation_energy_eV": {"HSE06": 2.63, "DD-r²SCAN": 3.06, "HISS": 2.92, "r²SCAN": 2.27}, "phonon_energy_meV": {"HSE06": 37, "DD-r²SCAN": 37, "HISS": 37, "r²SCAN": 36}, "Huang_Rhys_factor": {"HSE06": 65.0, "DD-r²SCAN": 76.0, "HISS": 72.0, "r²SCAN": 57.0}}], "electron_capture": {"reaction": "Ga_Si–N_O(+2) + e⁻ → Ga_Si–N_O(+1)", "centre": "attractive", "energy_released_eV": {"HSE06": 7.57, "DD-r²SCAN": 8.68, "HISS": 8.14, "r²SCAN": 7.14}, "barrier_rests_on_an_extended_curve_in": "HSE06, DD-r²SCAN, HISS and r²SCAN", "barrier_on_the_curves_eV": {"HSE06": "over 2.5", "DD-r²SCAN": "over 2.5", "HISS": "over 2.5", "r²SCAN": "over 2.5"}, "Marcus's_barrier_eV": {"HSE06": "over 2.5", "DD-r²SCAN": "over 2.5", "HISS": "over 2.5", "r²SCAN": "over 2.5"}, "emitted_light_eV": {"HSE06": 4.94, "DD-r²SCAN": 5.61, "HISS": 5.22, "r²SCAN": 4.86}, "its_width_at_0_K_eV": {"HSE06": 0.73, "DD-r²SCAN": 0.72, "HISS": 0.73, "r²SCAN": 0.73}, "doubts_on_the_cross_section": "An attractive centre often captures much faster through its hydrogen-like states.", "direct_multiphonon_cross_section_at_300_K_cm²": {"HSE06": "under 1e-24", "DD-r²SCAN": "under 1e-24", "HISS": "under 1e-24", "r²SCAN": "under 1e-24"}, "in_HSE06": {"coupling_eV_per_u½Å": 0.017, "coupling_taken_at": "Ga_Si–N_O(+2)", "Sommerfeld_factor_at_300_K": 51.0}}, "hole_capture": {"reaction": "Ga_Si–N_O(+1) + h⁺ → Ga_Si–N_O(+2)", "centre": "repulsive", "energy_released_eV": {"HSE06": 0.26, "DD-r²SCAN": 1.9, "HISS": 0.83, "r²SCAN": -0.53}, "barrier_on_the_curves_eV": {"DD-r²SCAN": 0.02}, "Marcus's_barrier_eV": {"HSE06": 0.42, "DD-r²SCAN": 0.05, "HISS": 0.28, "r²SCAN": 0.76}, "absorbed_light_that_frees_the_carrier_eV": {"HSE06": 2.88, "DD-r²SCAN": 4.97, "HISS": 3.75, "r²SCAN": 1.74}, "no_cross_section": "No usable electron–phonon coupling was obtained."}, "agreement_between_methods": {"the_level_lies": {"in the gap's lower half": "HSE06, DD-r²SCAN and HISS", "outside the gap": "r²SCAN"}, "the_lower_barrier_on_the_curves_is": {"the hole's": "HSE06, DD-r²SCAN, HISS and r²SCAN"}, "the_electron's_capture_is": {"inverted": "HSE06, DD-r²SCAN, HISS and r²SCAN"}, "the_hole's_capture_is": {"not inverted": "HSE06, DD-r²SCAN, HISS and r²SCAN"}, "range_of_λ_among_the_hybrids_as_percent_of_its_mean": 18}, "atoms_in_HSE06": {"orbital_that_takes_the_carrier": "By Löwdin's projections at x = 0.5 and one k-point, which can make like atoms differ, it has 42% on N1 (mostly p), 27% on O1 (mostly p), 7% on Ga1 (mostly p) and 5% on O5 (mostly p), and 1% on the half of the atoms that is furthest from the defect.", "bonds_and_near_distances_that_change_most_Å_from_+2_to_+1": ["Ga1–N1 2.513 → 1.953", "O4–Ga1 1.922 → 2.063", "Si2–O1 1.862 → 1.735", "Si1–N1 1.947 → 1.822", "N1–O1 1.231 → 1.325", "Si3–O2 1.626 → 1.592"], "columns": "atom | place at x = 0, in Å from the defect's middle | move to x = 1, in Å | moments at x = 0 and 1, in μB | Bader charges likewise", "nearest_atoms": ["Ga1 | 1.19 -0.24 -0.49 | -0.31 0.13 0.05 | 0.04 0.02 | 1.96 1.98", "N1 | -1.07 0.66 0.13 | 0.19 -0.03 -0.17 | 1.09 0.59 | -0.17 -0.65", "O1 | -1.41 -0.30 0.83 | 0.18 0.14 0.13 | 0.57 0.28 | -0.68 -0.87", "O2 | 1.54 0.09 1.16 | 0.18 -0.06 -0.09 | 0.01 0.00 | -1.44 -1.51", "O3 | 0.14 -1.45 -1.17 | 0.03 -0.11 0.02 | 0.02 0.01 | -1.44 -1.49", "O4 | 2.38 0.32 -1.89 | -0.07 0.01 0.03 | 0.00 0.00 | -1.58 -1.62", "Si1 | -1.79 1.58 -1.43 | -0.01 -0.05 0.09 | 0.08 0.04 | 3.30 3.30", "O5 | -2.62 2.70 -0.70 | -0.03 -0.01 0.01 | 0.04 0.01 | -1.65 -1.67", "Si2 | -2.80 -0.44 2.06 | 0.14 0.08 -0.14 | 0.04 0.02 | 3.33 3.34", "Si3 | 2.46 -0.64 2.28 | 0.06 -0.03 -0.03 | 0.00 0.00 | 3.34 3.35"]}, "curves_in_HSE06": {"columns": "x | Q in u½Å | the cell's energy in eV above its own minimum, of Ga_Si–N_O(+2) | of Ga_Si–N_O(+1). Brackets mark a point that the curve leaves out, as one charge's electrons are changing their state there or before it, and a dash one that wasn't obtained.", "points": ["-1.35 | -6.56 | 2.613 | –", "-1.01 | -4.91 | 1.416 | –", "-0.67 | -3.26 | 0.609 | (4.983)", "-0.32 | -1.56 | 0.137 | 3.541", "0.00 | 0.00 | 0.000 | 2.296", "0.25 | 1.21 | 0.083 | 1.440", "0.50 | 2.43 | 0.339 | 0.720", "0.75 | 3.64 | 0.754 | 0.204", "1.00 | 4.85 | (1.075) | 0.000", "1.21 | 5.89 | (1.276) | 0.194", "1.37 | 6.64 | (1.697) | 0.633", "1.53 | 7.42 | (2.485) | 1.440", "1.68 | 8.16 | (3.676) | 2.649"]}, "host_crystal": {"primitive_cell_Å": ["4.9192 0.0000 0.0000", "-2.4596 4.2602 0.0000", "0.0000 0.0000 5.4160"], "supercell_matrix": [[-2, 1, 0], [-2, -3, 0], [2, 1, 2]], "nearest_image_Å": 13, "means_over_directions_in_r²SCAN": {"optical_permittivity": 2.4, "static_permittivity": 4.5, "mean_longitudinal_optical_phonon_meV": 124}, "masses_of_one_band_and_valley_in_HSE06": {"electron": {"density_of_states": 0.49, "harmonic_mean": 0.49}, "hole": {"density_of_states": 4.2, "harmonic_mean": 3.0}}}, "notes_on_the_results": {"notes_with_values_in_HSE06_unless_they_name_another_method": ["This Ga_Si–N_O(+2) lies 0.62 eV above the lowest that was found at that charge, and so is metastable. The level between the two charges' lowest states is at 0.88 eV from the valence band's edge.", "In Ga_Si–N_O(+2), Ga has left its site.", "Ga_Si–N_O(+2) is never the lowest charge (a negative U), by at least 0.11 eV: +3 and +1 are equal at 0.99 eV from the valence band's edge.", "In Ga_Si–N_O(+1), Ga has left its site.", "In r²SCAN the level lies outside the gap, so one of the two charges would give up its carrier to a band.", "A level that involves a strongly relaxed state can depend on the cell. "]}, "run_times": ["HSE06 relaxation and search for lower electronic states in our DFT code, 4 runs (144 atoms): 20 to 31 s each on one H100.", "HSE06 in our DFT code: both charges' relaxations, the points of both curves, and the searches for lower electronic states (144 atoms): 218 s on one H100.", "HSE06 relaxation of the perfect supercell, and band edges in the primitive cell, in our DFT code (144 atoms): 15 s on one H200.", "HSE06 electron–phonon couplings with the band edges in our DFT code (144 atoms): 86 s on one H100.", "DD-r²SCAN in our DFT code: both charges' relaxations, the points of both curves, and the searches for lower electronic states (144 atoms): 259 s on one H100.", "DD-r²SCAN relaxation of the perfect supercell, and band edges in the primitive cell, in our DFT code (144 atoms): 14 s on one H200.", "HISS in our DFT code: both charges' relaxations, the points of both curves, and the searches for lower electronic states (144 atoms): 209 s on one H100.", "HISS relaxation of the perfect supercell, and band edges in the primitive cell, in our DFT code (144 atoms): 24 s on one H200.", "r²SCAN in our DFT code: both charges' relaxations, the points of both curves, and the searches for lower electronic states (144 atoms): 945 s on 32 vCPUs (AMD EPYC 9755).", "r²SCAN relaxation of the perfect supercell, and band edges in the primitive cell, in our DFT code (144 atoms): 10 s on 32 vCPUs (AMD EPYC)."]}